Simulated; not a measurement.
{"formula": "PbMoO4", "space_group": "I4_1/a", "property": "lattice thermal conductivity", "of": {"temperature_K": 300}, "method": {"name": "the phonons' Boltzmann equation with three-phonon, four-phonon and isotope scattering, and wave-like tunnelling between branches, on forces from r²SCAN", "program": "The DFT code, phono3py 4.13 and FourPhonon 1.3, with our own scripts for the force constants", "known_error": "In our test of r²SCAN near 300 K on 7 crystals with such strongly damped phonons, it was typically a factor of 1.4 from the measured value, and mostly too low."}, "notes": ["The conductivity is a mean over directions, for the perfect lattice as it is at 0 K, whether or not that survives to this temperature.", "The force constants were fitted to the forces in 118 randomly displaced supercells, with Born charges found by perturbation theory with r²SCAN.", "The strongest bonds set the cubic forces' share, which says little of a loosely held atom.", "The carriers' medians are weighted by the heat that each mode carries, and that of the free path needn't be the product of the other two. These medians follow whichever modes still carry the heat, so more scattering can raise them.", "Branches are counted from the lowest at each wavevector.", "The phonons' mesh has 810 wavevectors, and a listed mode's share of the heat is that of all its equivalent wavevectors together. The modes nearest Γ also stand for the longer waves that the mesh misses, so their shares, and those of the lowest frequencies, depend on the mesh. The four-phonon rates are sampled at random, so the lifetime and share of a mode that is scattered mostly that way can be far off.", "Tunnelling between branches is in the conductivity, and is left out of the shares of the heat and of the medians.", "Wavevectors q are in the reciprocal axes of the conventional cell.", "The vibrations are calculated without spin–orbit coupling, which can shift them with such heavy atoms.", "The remaining notes are on the crystal's structure and ground state.", "The gap in r²SCAN is typically 20 to 30% too narrow, by our tests.", "With spin–orbit coupling a gap in r²SCAN is usually too narrow, so it needn't be nearer the real one than the gap without."], "caution": "Some of these results are doubtful; see the notes after them.", "values": {"conductivity_W_per_m_K": 1.3, "conductivity_by_axis_W_per_m_K": {"a": 1.4, "b": 1.4, "c": 1.2}, "isotopically_pure_conductivity_W_per_m_K": 1.4, "conductivity_in_100_nm_grains_W_per_m_K": 1.2, "conductivity_by_axis_within_one_100_nm_grain_W_per_m_K": {"a": 1.3, "b": 1.3, "c": 1.1}, "frequency_below_which_heat_is_carried_in_100_nm_grains_cm-1": {"50%": 61, "90%": 335}, "percent_of_heat_by_the_lowest_three_branches_in_100_nm_grains": 48, "lattice_thermal_diffusivity_mm2_per_s": 0.62, "isochoric_heat_capacity_MJ_per_m3_K": 2.17, "heat_carriers": {"median_free_path_nm": 4.3, "median_speed_km_per_s": 1.7, "median_lifetime_ps": 2.8, "percent_of_heat_capacity_that_carries_half_the_heat": 2.2}, "frequency_below_which_heat_is_carried_cm-1": {"50%": 47, "90%": 326}, "percent_of_heat_by_frequency_cm-1": {"0 to 50": 51, "50 to 100": 16, "100 to 150": 6, "150 to 200": 7, "200 to 250": 1, "250 to 300": 4, "300 to 350": 8, "350 to 400": 3, "over 400": 3}, "percent_of_heat_by_branch": {"1": 22, "2": 18, "3": 14, "4": 2, "5": 4, "6": 3, "7 to 36": 37}, "modes_that_carry_the_most_heat": [{"branch": 1, "at": "q = (1/9, 1/9, 0)", "equivalent_wavevectors": 4, "frequency_cm-1": 16, "speed_km_per_s": 2.4, "lifetime_ps": 36, "percent_of_heat": 3.7}, {"branch": 3, "at": "q = (1/9, 0, 0)", "equivalent_wavevectors": 4, "frequency_cm-1": 27, "speed_km_per_s": 4.0, "lifetime_ps": 8.9, "percent_of_heat": 3.2}, {"branch": 1, "at": "q = (1/9, 0, 1/5)", "equivalent_wavevectors": 8, "frequency_cm-1": 16, "speed_km_per_s": 1.7, "lifetime_ps": 25, "percent_of_heat": 2.6}, {"branch": 3, "at": "q = (1/9, 0, 1/5)", "equivalent_wavevectors": 8, "frequency_cm-1": 34, "speed_km_per_s": 3.7, "lifetime_ps": 5.3, "percent_of_heat": 2.6}, {"branch": 2, "at": "q = (1/9, 0, 0)", "equivalent_wavevectors": 4, "frequency_cm-1": 15, "speed_km_per_s": 2.8, "lifetime_ps": 14, "percent_of_heat": 2.5}, {"branch": 2, "at": "q = (1/9, 0, 1/5)", "equivalent_wavevectors": 8, "frequency_cm-1": 19, "speed_km_per_s": 2.2, "lifetime_ps": 13, "percent_of_heat": 2.2}, {"branch": 1, "at": "q = (1/9, 1/9, 1/5)", "equivalent_wavevectors": 8, "frequency_cm-1": 19, "speed_km_per_s": 1.8, "lifetime_ps": 20, "percent_of_heat": 2.0}, {"branch": 1, "at": "q = (1/9, 0, 0)", "equivalent_wavevectors": 4, "frequency_cm-1": 13, "speed_km_per_s": 2.0, "lifetime_ps": 22, "percent_of_heat": 1.9}], "heat_capacity_weighted_anharmonic_linewidth_percent_of_frequency": 4.6, "cubic_forces_at_classical_thermal_displacements_percent_of_harmonic": 14, "four_phonon_percent_of_heat_carrying_phonons_scattering": 16, "tunnelling_percent_of_conductivity": 24}, "measured": ["The measured thermal conductivity of the lattice is 1.5 W/(m K) (quoted by Farley, thesis, 1973).", "Defects scatter too, so a real sample's value tends to lie below a perfect crystal's.", "Measured: thermal conductivity 1.5 W/(m K) (scheelite, single crystal, 298 K).", "Measured: thermal conductivity 1.5 W/(m K) (along c).", "Measured: thermal conductivity 1.5 W/(m K) (same along a and c)."], "structure": {"origin_choice": 2, "cell": {"a": 5.455, "c": 12.065}, "sites": [["Pb", "4a", 0, 0.25, 0.125], ["Mo", "4b", 0, 0.25, 0.625], ["O", "16f", 0.1385, 0.0166, 0.7063]], "relaxed_in": "r²SCAN", "starting_structure": "a measured one from the Crystallography Open Database"}, "ground_state": {"method": "r²SCAN", "program": "dft", "energy_above_hull_meV_per_atom": 0, "magnetic_order": "none"}, "notes_on_the_results": {"notes": ["The conductivity would be 15% higher without four-phonon scattering, and unchanged in the relaxation-time approximation.", "Our own correction for the longest sound waves, which phono3py's mesh samples poorly, gives 8% of the conductivity.", "The grains' walls are taken to scatter every phonon. The conductivity in grains includes 0.33 W/(m K) of tunnelling, which was calculated again with the walls' scattering added to the modes' widths. The values by axis within one grain include tunnelling.", "Tunnelling isn't calculated again for the mean values without four-phonon scattering and with one isotope of each element, but is held at 0.33 W/(m K).", "By the fitted force constants, the lowest optical mode at Γ is 62 cm⁻¹, moving the atoms mostly perpendicular to c, with 97% of its kinetic energy on Pb; and the lowest mode of the waves that double the cell, at the zone-boundary point q = (0, 0, 1), is 41 cm⁻¹, moving the atoms mostly perpendicular to c, with 62% of its kinetic energy on Pb, 19% on O and 19% on Mo. A mode can be low because its atoms are heavy, so these shares needn't show which atom is held most loosely.", "At 300 K its phonons are strongly damped. Heat then also shifts their frequencies, which is left out, and can change the value by a third or more.", "A separate calculation of its harmonic spectrum, by frozen waves, found no imaginary mode at its own wavevectors.", "The remaining notes are on the crystal's structure and ground state.", "Learned potentials relaxed some other structures of this formula and put them higher, and DFT didn't calculate them, so one may still be lower."]}, "run_times": {"this_property": ["Drawing of randomly displaced supercells: 2 s on 4 vCPUs (AMD EPYC).", "r²SCAN single point, 78 runs: from 11 s (36 atoms, 4 k-points) to 30 s (60 atoms, 4 k-points) on 4 vCPUs (AMD EPYC), summing to 28 min.", "r²SCAN single point, 44 runs: from 7 s (60 atoms, 6 k-points) to 16 s (60 atoms, 12 k-points) on 16 vCPUs (AMD EPYC), summing to 7.3 min.", "r²SCAN DFPT permittivity and Born charges with their ground state (12 atoms, 75 k-points, further k-points of its own for the field's response): 13 s on 16 vCPUs (AMD EPYC).", "phono3py and FourPhonon, phonon Boltzmann transport with three-phonon scattering and randomly sampled four-phonon processes, after a fit of force constants to given forces (12 atoms, 810 three-phonon q-points): 6.5 min on 16 vCPUs (AMD EPYC).", "Together these used 5.6 vCPU-hours."]}}